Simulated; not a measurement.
{"formula": "AgNi6S8", "space_group": "R-3", "property": "band gap", "method": {"name": "HSE06, without phonons or spin–orbit coupling", "program": "The DFT code, with its own PAW data", "known_error": "In our tests on 44 magnetic insulators of 3d metals, HSE06 missed the measured gap, mostly an edge of absorption, by 0.7 eV on average, and was usually too wide."}, "notes": ["HSE06 can open a false gap in a magnetic chalcogenide, pnictide or intermetallic compound of V, Cr, Fe, Co or Ni that is really a metal, or make a real gap far too wide: in one of our tests three times the measured one.", "The remaining notes are on the crystal's structure and ground state.", "Without a U, r²SCAN can turn an insulating sulfide or selenide with moments into a metal, as r²SCAN did GaV₄S₈ in our tests, though most such metals had no gap in HSE06 either."], "caution": "Some of these results are doubtful; see the notes after them.", "values": {"band_gap_eV": 0.23, "gap_type": "between opposite spins", "least_direct_gap_eV": null, "sizes_of_the_largest_moments_within_atomic_spheres_μB": {"Ni": 0.78}}, "structure": {"cell": {"a": 9.092, "c": 10.191}, "sites": [["Ag", "3a", 0, 0, 0], ["Ni", "18f", 0.0207, 0.1914, 0.3825], ["S", "6c", 0, 0, 0.2385], ["S", "18f", 0.0377, 0.4075, 0.2507]], "relaxed_in": "r²SCAN", "starting_structure": "a calculated one from the Alexandria database"}, "ground_state": {"method": "r²SCAN", "program": "dft", "energy_above_hull_meV_per_atom": 89, "band_gap_eV": 0.0, "magnetic_order": "ferromagnetic", "kind_of_order_is_decided_in_this_method": false}, "notes_on_the_results": {"notes": ["The valence top is in the majority spin, and the conduction bottom in the other.", "By itself the majority spin has a gap of 0.46 eV, and the minority spin one of 0.49.", "The band edges were sought over the whole zone, but the least direct gap wasn't.", "HSE06's state is the lowest that the DFT code found in a search among other orbitals, spin states and valences, in the ground state's cell and magnetic order.", "It lies 1.9 meV per atom below the state that HSE06 reaches without a search, which over the whole zone has no gap, or one under 0.05 eV.", "So the result hangs on a very small difference in energy.", "Atoms of Ni whose moments are alike in size in r²SCAN, at about 0.32 μB, have from 0.16 to 0.78 μB in it.", "Its electrons have less symmetry than the structure, which wasn't relaxed in that state.", "A distortion would probably widen the gap.", "The search can miss a lower state, and doesn't try orders of the charges or orbitals that need a larger cell.", "The gap is from a k-mesh of 81 points, and is 1% wider on one of 288.", "HSE06's run for the gap ends with other moments than the ground state's: the net moment per formula unit goes from 2.46 to 3.00 μB.", "The remaining notes are on the crystal's structure and ground state.", "The magnetic order is undecided, since the lowest states are too close to rank with confidence. DFT often gives a metal weak moments that the real one lacks, so this one's may not be real."]}, "run_times": {"this_property": ["HSE06 single point (15 atoms, 81 k-points, spin-polarised): 33 s on 16 vCPUs (Intel Xeon).", "HSE06 search for a lower state of the electrons (15 atoms, 81 k-points, spin-polarised): 17 min on 16 vCPUs (Intel Xeon).", "HSE06 single point with a search for the band edges (15 atoms, 81 k-points, spin-polarised): 45 s on 16 vCPUs (Intel Xeon).", "HSE06 single point with a search for the band edges, on a denser k-mesh (15 atoms, 288 k-points, spin-polarised): 4.5 min on 16 vCPUs (Intel Xeon).", "HSE06 single point, repeated for the band edges of the state without a search (15 atoms, 81 k-points, spin-polarised): 30 s on 16 vCPUs (Intel Xeon).", "HSE06 single point for the band edges of the state without a search (15 atoms, 81 k-points, spin-polarised): 26 s on 16 vCPUs (Intel Xeon).", "Together these used 6.4 vCPU-hours."]}}